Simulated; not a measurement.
{"formula": "Y5IrPd2", "space_group": "Pbam", "property": "Mössbauer parameters", "of": {"nucleus": "193Ir"}, "method": {"name": "r²SCAN", "program": "dft", "known_error": "These runs use's own PAW data, which differ from the ground state's."}, "notes": ["Spin–orbit coupling is left out, which can move the gradients at and beside Ir. In our tests it moved some heavy elements' by next to nothing, and Bi's in Bi₂Se₃ by over half."], "values": {"sites": {"Ir": {"isomer_shift_mm_per_s": 3.46, "quadrupole_splitting_mm_per_s": -3.97, "Vzz_1e21_V_per_m2": -25.6, "asymmetry": 0.18, "Vzz_axis": "at 75° to its shortest bond (to Y)"}}}, "structure": {"cell": {"a": 7.799, "b": 11.981, "c": 4.284}, "sites": [["Y", "2a", 0, 0, 0], ["Y", "4g", 0.1615, 0.2992, 0], ["Y", "4h", 0.1773, 0.5881, 0.5], ["Ir", "2c", 0, 0.5, 0], ["Pd", "4h", 0.0458, 0.8301, 0.5]], "relaxed_in": "r²SCAN", "starting_structure": "a calculated one from the Alexandria database"}, "ground_state": {"method": "r²SCAN", "program": "dft", "energy_above_hull_meV_per_atom": 38, "magnetic_order": "none"}, "notes_on_the_results": {"notes": ["The parameters are for atoms at rest. Velocities are for the γ ray of 73 keV. The splitting has the sign of eQVzz, for the ground level's tabulated quadrupole moment Q of +751 mb (Stone, IAEA, INDC(NDS)-0833, 2021).", "By Löwdin's projections in the DFT code, Ir's d orbitals hold 8.15 electrons, and dxy + dx²−y² − (dxz + dyz)/2 − dz² is 0.00, with z along the axis of Vzz. These counts move charge from anions to cations, so they compare only between sites with like neighbours, and to about 0.03 electron. A positive imbalance makes Vzz more positive, but uneven p orbitals, which aren't counted, often outweigh it.", "The isomer shift is against Ir metal, from the density at the nucleus by a straight line that is fitted to the measured shifts of 7 sites. So few sites make the known error itself unsure, and five of them are complex ions, which we calculated in salts of our own choice."]}, "run_times": {"this_property": ["r²SCAN single point with electric field gradients (16 atoms, 480 k-points): 7.2 min on 4 vCPUs (Intel Xeon).", "r²SCAN single point with electric field gradients on a coarser k-mesh as a check (16 atoms, 240 k-points): 1.8 min on 4 vCPUs (Intel Xeon).", "r²SCAN single point (16 atoms, 240 k-points): 23 s on 16 vCPUs (AMD EPYC).", "Together these used 42 vCPU-minutes."]}}